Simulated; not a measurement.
{"formula": "NiSi", "space_group": "Pnma", "property": "a calculation that gave no result", "of": {"calculation": "a search for hops in a learned potential", "settings": {"ion": "Ni", "by": "interstitial"}}, "method": {"name": "a search for hops in a learned potential, for the crystal as relaxed in r²SCAN", "program": "UPET 0.3.1, and the DFT code"}, "caution": "The crystal's structure or ground state is in some doubt; see the notes after the results.", "structure": {"cell": {"a": 5.105, "b": 3.353, "c": 5.559}, "sites": [["Ni", "4c", 0.0079, 0.25, 0.1888], ["Si", "4c", 0.1787, 0.25, 0.584]], "relaxed_in": "r²SCAN", "starting_structure": "a measured one from the Crystallography Open Database"}, "ground_state": {"method": "r²SCAN", "program": "dft", "energy_above_hull_meV_per_atom": 0, "magnetic_order": "none"}, "notes_on_the_results": {"notes": ["No barrier is given for interstitial Ni, since the search in the learned potential failed to reach the saddle of a hop that may decide the barrier, and a second search, in PET-OMat, gave no sound path either. So DFT had no sound path to calculate. The search ran in the learned potential PET-MAD, in a supercell of 64 atoms that repeats every 10.1 Å, with the crystal's lattice held. The interstitial and its saddles were then relaxed again in a cell of 256 atoms (15.1 Å), whose energies are given. The interstitial is at (0.20, 0.75, 0.41), with 4 Si at 2.13 Å and 6 Ni at 2.30 to 2.49 Å. Energies are counted from the interstitial's lowest form. The lowest hops are one in which 2 atoms move together, by 2.31 and 2.14 Å, with its saddle at 1.88 eV; one of 3.35 Å along b, at 1.96 eV; one in which 2 atoms move together, by 2.31 and 2.31 Å, at 2.01 eV; one in which 2 atoms move together, by 2.37 and 2.14 Å, at 2.18 eV; one in which 2 atoms move together, by 2.46 and 2.14 Å, at 2.35 eV in the smaller cell. A saddle that is given only for the smaller cell couldn't be followed into the larger. Of 17 candidate hops, 11 were followed to a saddle, and 1 of those proved to be several hops in a row. As the potential relaxes them, without DFT, the hops that it followed to a saddle cross the crystal in the bc plane at 1.88 eV, which is at best an upper limit. That figure doesn't count as a value. Halfway along, and roughly relaxed by the potential in the smaller cell, one hop whose saddle wasn't reached lies at 0.16 eV. The search broke down there, so that is no result. Every barrier, place, length and energy here, but the perfect crystal's, comes from structures that the learned potential relaxed and DFT didn't. Fixed settings of the search for hops, unless a run says otherwise: BFGS relaxes the defect's forms to 0.015 eV/Å or for 150 steps, whichever comes first. A band starts with 5 to 9 images between its ends, and has springs of 1 eV/Å² and the improved tangent. FIRE moves it to 0.3 eV/Å or for 25 steps, and then, with its top image climbing and looser limits for the others, to 0.04 eV/Å or for 80 steps. A band that passes a resting place is split there. A top image that hasn't settled is then moved on its own, by BFGS. A hop is given up if its ends relax to other places, if over 0.12 eV/Å is left on its top image, or if an atom jumps over 2.2 Å between images. In a larger cell BFGS relaxes each form and saddle to 0.01 eV/Å or for 110 steps, with a saddle kept from moving along its band. Any band still running 120 minutes into the search is stopped, and so is any relaxation at 180 minutes. Within one search, any second potential only recalculates the energies, with no atom moved, and its figures aren't given here.", "In hindsight, the atoms don't move in step in the hops whose moves are 2.31 and 2.14 Å; and 2.31 and 2.31 Å; and 2.37 and 2.14 Å, though they're said to move together. At the top of each path, at least one of them has under a third of the fastest one's pace, for the length of its move.", "The remaining notes are on the crystal's structure and ground state.", "Learned potentials relaxed some other structures of this formula and put them higher, and DFT didn't calculate them, so one may still be lower."]}, "run_times": {"this_calculation": ["The learned potential PET-MAD, relaxations and nudged elastic bands for an interstitial's hops (65 atoms, at least 11 paths, minima and saddles relaxed again with 257 atoms): 9.4 min on 16 vCPUs (Intel Xeon).", "The learned potential PET-OMat, relaxations and nudged elastic bands for an interstitial's hops (65 atoms, at least 13 paths, minima and saddles relaxed again with 257 atoms): 9.5 min on 16 vCPUs (Intel Xeon).", "Together these used 5.0 vCPU-hours."]}}